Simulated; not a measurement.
{"material": "amorphous Sb₆Se₉₄", "nominal_atomic_percent": {"Sb": 6.0, "Se": 94.0}, "how_its_cells_were_made": "A learned potential (a NEP) cooled 6 melts of about 100 atoms (starting temperature 1200 K) at 0.7 K/ps, under 0.3 GPa, and another, PET-MAD, annealed them. VASP, in r²SCAN+rVV10 without spin, then relaxed each glass's atoms and volume at 0 K. The melts were cooled under a load, which was chosen to bring six trial glasses near their measured densities. So fast a quench leaves more disorder than a real glass has, and the composition may really crystallise or unmix.", "cell": "Number 5 of 6. One cell's values scatter about the glass's.", "atoms_in_the_cell": {"Sb": 6, "Se": 94}, "structure": {"method": "A learned potential's quench, last relaxed in r²SCAN+rVV10 by our DFT code.", "cubic_cell_side_angstrom": 14.551, "positions_angstrom": {"Sb": [[13.02, 13.35, 7.96], [6.35, 0.64, 7.5], [6.87, 2.48, 4.18], [13.01, 9.36, 7.88], [4.65, 7.1, 5.28], [12.43, 14.25, 13.22]], "Se": [[0.15, 11.39, 8.31], [1.38, 5.35, 2.46], [3.49, 13.23, 6.12], [5.41, 10.54, 3.14], [4.22, 6.02, 12.22], [12.28, 5.25, 12.68], [0.61, 4.21, 11.37], [3.84, 9.51, 5.88], [9.05, 3.89, 13.87], [11.56, 3.89, 3.49], [4.37, 0.43, 9.28], [9.26, 2.14, 1.0], [6.05, 4.74, 13.04], [13.68, 6.93, 5.04], [5.65, 12.59, 6.47], [3.8, 7.59, 1.56], [8.36, 10.97, 14.38], [3.02, 5.66, 6.7], [0.03, 8.62, 1.04], [6.31, 0.97, 14.18], [14.49, 0.78, 8.81], [7.22, 11.82, 10.94], [5.99, 8.69, 10.33], [7.19, 2.56, 9.25], [12.76, 2.19, 9.72], [6.14, 13.9, 1.31], [9.34, 13.76, 5.38], [1.73, 10.82, 2.71], [9.56, 6.11, 1.8], [14.28, 0.41, 1.84], [6.59, 7.48, 6.92], [7.28, 14.13, 10.71], [8.01, 7.34, 0.37], [12.35, 2.42, 5.2], [8.21, 10.53, 6.96], [0.17, 0.79, 12.7], [10.44, 6.79, 8.05], [0.95, 7.78, 10.31], [2.75, 3.82, 3.63], [3.64, 12.12, 2.92], [9.78, 11.91, 8.07], [8.9, 13.64, 2.32], [2.41, 12.31, 13.27], [5.34, 0.39, 3.27], [8.32, 4.48, 5.79], [5.41, 5.93, 2.17], [4.97, 2.23, 5.97], [10.93, 13.67, 3.68], [2.84, 1.9, 0.22], [10.91, 3.36, 12.55], [2.73, 13.55, 8.34], [13.06, 4.29, 8.68], [8.93, 10.58, 4.73], [3.76, 5.92, 8.92], [6.44, 11.54, 13.15], [2.08, 0.21, 1.67], [11.13, 4.63, 7.25], [1.11, 7.28, 3.78], [13.25, 13.09, 0.89], [8.94, 7.98, 12.93], [3.7, 3.54, 9.19], [13.34, 11.61, 4.65], [10.59, 6.74, 10.35], [5.0, 8.23, 12.42], [12.72, 7.22, 1.19], [9.2, 6.99, 3.92], [1.28, 2.11, 4.25], [4.19, 0.8, 13.19], [9.45, 13.05, 0.09], [11.47, 2.38, 1.67], [8.82, 1.59, 5.74], [3.0, 9.21, 8.07], [13.75, 13.77, 5.48], [1.41, 13.68, 11.6], [13.26, 8.6, 10.36], [4.55, 10.32, 9.44], [0.88, 10.56, 4.92], [0.9, 6.42, 12.18], [14.52, 7.32, 7.2], [2.76, 3.27, 11.34], [14.05, 9.87, 13.6], [9.43, 1.97, 9.27], [1.59, 10.21, 12.63], [10.54, 8.92, 4.41], [12.9, 12.32, 11.53], [8.43, 6.24, 11.31], [7.05, 5.27, 7.58], [14.45, 3.18, 5.86], [5.18, 9.42, 1.09], [10.43, 10.28, 9.74], [5.19, 4.2, 0.62], [9.47, 0.51, 11.17], [13.36, 5.16, 0.24], [10.68, 11.42, 11.74]]}}, "density": {"method": "The volume that VASP's r²SCAN+rVV10 gave after the learned potential's quench.", "known_error": "It was about 4% under the measured density in 32 chalcogenide glasses and films.", "g_per_cm3": 4.39}, "thermal_conductivity": {"method": "Calculated by the harmonic theory of Allen and Feldman, in r²SCAN+rVV10 without spin, by our plane-wave PAW DFT code. That relaxed the cell's atoms again at its volume, to 0.003 eV/Å, and found its force constants by perturbation theory, at 300 eV and Γ. They were interpolated to 4×4×4 wavevectors. The long-ranged forces of the Born charges are left out in this cell, where the filled and empty levels at that k-point, which may be a defect's, lie within 0.5 eV, and the levels there are smeared by 0.05 eV. A mode's diffusivity sums its couplings to the others by the heat flux, and we gave that sum's delta function a Gaussian's standard deviation of 0.33 meV, which is four spacings of the lower half of the modes. The modes have Bose–Einstein statistics, and the structure is frozen at every temperature. Anharmonicity, the long free paths of sound waves, any electrons' heat and a film's interfaces are left out.", "known_error": "It usually reads low, and it failed its check on changes. For about 35 chalcogenide glasses and films at room temperature, it gave a median of about 0.75 of the measured value, and 0.6 to 1.15 for eight in ten. Most bulk selenides read about 0.7, as did Ge₂Sb₂Te₅, the best-measured film, while one laboratory's films and two Te-rich glasses mostly read high. It followed the changes among bulk Ge–Ga–Se glasses, but among like tellurides it did worse than assuming none. Other temperatures are unchecked, and many such glasses soften or crystallise below 600 K.", "at_300_k_w_per_m_k": 0.137, "along_x_y_and_z_at_300_k_w_per_m_k": [0.121, 0.143, 0.147], "by_temperature_w_per_m_k": {"100 K": 0.127, "150 K": 0.133, "200 K": 0.135, "250 K": 0.136, "300 K": 0.137, "400 K": 0.138, "500 K": 0.138, "600 K": 0.138}}, "run_times": ["r²SCAN+rVV10 relaxation, perturbation theory and Allen–Feldman sums in our DFT code (100 atoms): 1,064 s on 16 vCPUs (AMD EPYC)."]}